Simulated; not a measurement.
{"formula": "RaGaAlO4", "space_group": "P321", "property": "refractive index and optical absorption", "method": {"name": "r²SCAN by independent particles, moved to HSE06's gap, without excitons, local fields, phonons or spin–orbit coupling", "program": "dft", "known_error": "In our tests on 54 crystals with direct gaps over 1.2 eV, it missed the refractive index measured below the gap by 3% on average, while Abbe numbers were about a quarter too high, and absorption near the edge was often only half the measured."}, "notes": ["The remaining notes are on the crystal's structure and ground state.", "Nearly all the compounds of Ra from which the hull is built are copies of like elements' compounds, so a missing competing phase is likelier than usual.", "The gap in r²SCAN is typically 20 to 30% too narrow, by our tests."], "structure": {"cell": {"a": 5.321, "c": 9.117}, "sites": [["Ra", "2c", 0, 0, 0.2468], ["Ga", "2d", "1/3", "2/3", 0.4461], ["Al", "2d", "1/3", "2/3", 0.0531], ["O", "2d", "1/3", "2/3", 0.2452], ["O", "3e", 0.3683, 0, 0], ["O", "3f", 0.6632, 0, 0.5]], "relaxed_in": "r²SCAN", "starting_structure": "a guess, made by putting other elements into another crystal's structure, with its cell estimated from like compounds, by learned potentials and a fit to DFT's volumes"}, "values": {"refractive_index_at_long_wavelengths": 1.71, "electronic_permittivity": 2.94, "refractive_index_at_589_nm": 1.74, "refractive_index_at_589_nm_by_polarisation": {"across c": 1.74, "along c": 1.73}, "birefringence_at_long_wavelengths": 0.014, "birefringence_at_589_nm": 0.016, "abbe_number": 49, "onset_of_direct_absorption_at_1_per_μm_eV": 5.12, "onset_above_band_gap_eV": 0.2, "onset_of_direct_absorption_at_10_per_μm_eV": 5.87, "direct_absorption_at_589_nm_per_μm": 0, "efficiency_of_an_ideal_solar_cell_0.5_μm_thick_by_direct_absorption_percent": 0.0}, "ground_state": {"method": "r²SCAN", "program": "dft", "energy_above_hull_meV_per_atom": 6, "magnetic_order": "none"}, "notes_on_the_results": {"notes": ["Every transition is moved up by 1.06 eV, which makes the least direct gap 5.00 eV, as in HSE06. The band gap in HSE06 is 4.92 eV, and without phonons nothing is absorbed between the two.", "The transition across r²SCAN's least direct gap, at Γ, is allowed: its Kane energy 2|p|²/m is 1.32 eV, as a mean over polarisations (2.0 across c and 0.00 along c). That is summed over the 2 transitions within about 0.03 eV of the lowest.", "Some polarisation reaches 1 per μm at 5.05 eV, and at 5.31 eV all of them do, a spread of 0.26 eV. By axis, it is first reached at 5.05 eV across c and 5.31 eV along c.", "Up to 12 eV, the mean ε₂, smoothed by 0.1 eV, has a peak of 3.1 at 10.7 eV.", "The onsets share the error of HSE06's gap. In our tests on crystals other than halides to which it gave 4 to 6 eV, HSE06 missed 14 measured band gaps by 0.4 eV on average, nearly always too narrow, and 28 edges of absorption by as much, either way.", "The remaining notes are on the crystal's structure and ground state.", "The crystal's relaxation began in space group C2 with 14 atoms in the primitive cell, and ended within 0.03 Å of the higher symmetry of space group P321."]}, "run_times": {"this_property": ["HSE06 single point with band energies (14 atoms, 24 k-points, bands at 3 k-points): 64 s on 16 vCPUs (Intel Xeon).", "r²SCAN single point with independent-particle optics, 2 runs (14 atoms, 81 k-points): 59 s (1 k-point for the optics, 36 empty bands) and 24 min (57 empty bands, k·p interpolation between the k-points) on 4 vCPUs (Intel Xeon).", "Together these used 2.0 vCPU-hours."]}}